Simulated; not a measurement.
{"formula": "Sc2Ni17", "space_group": "R-3m", "property": "magnetic ground state among collinear orders", "method": {"name": "r²SCAN", "program": "dft", "known_error": "On metals of V to Ni other than oxides and halides in our tests, it told rightly whether a magnet has a net moment or is an antiferromagnet in 82 of 96, made strong magnets' net moments 14% too large on average, and gave moments to 13 of 22 that have no magnetic order. Its competing phases and elements may have used any of our builds. Put on one zero, their energies agreed within 0.13 meV per atom in nine of ten, but about one magnetic run in fifty ended in another state."}, "notes": ["The moments are spins alone, and a site's is that within a sphere whose radius is about 0.4 of its atom's shortest bond.", "A label such as Ni1 counts that element's sites, in the structure's order.", "Moments that are too large can reverse the polarisation's sign, as they do in iron.", "In our tests r²SCAN made most magnetic metals' net moments too large, a few by over half. A weak moment can be several times too large, and even a large one may not be real."], "caution": "Some of these results are doubtful; see the notes after them.", "values": {"magnetic_order": "ferromagnetic", "kind_of_order_is_decided_in_this_method": true, "net_moment_μB_per_formula_unit": 8.79, "magnetisation_T": 0.46, "site_moments_μB": {"Sc": -0.14, "Ni1": 0.62, "Ni2": 0.63, "Ni3": 0.61, "Ni4": 0.59}, "spin_polarisation_at_fermi_level_percent": -70, "list_of_orders": [{"order": "parallel spins", "energy_meV_per_magnetic_atom": 0}, {"order": "no moments", "energy_meV_per_magnetic_atom": 48}]}, "structure": {"cell": {"a": 8.09, "c": 11.844}, "sites": [["Sc", "6c", 0, 0, 0.3384], ["Ni", "6c", 0, 0, 0.0997], ["Ni", "9d", 0.5, 0, 0.5], ["Ni", "18f", 0.2989, 0, 0], ["Ni", "18h", 0.1652, 0.8348, 0.487]], "relaxed_in": "r²SCAN", "starting_structure": "a calculated one from the Alexandria database"}, "ground_state": {"method": "r²SCAN", "program": "dft", "energy_above_hull_meV_per_atom": 35}, "notes_on_the_results": {"notes": ["By their coarse meshes of k-points, the list's energies can be several meV off.", "The polarisation is averaged over about 0.1 eV, and is negative since it favours the minority spin.", "Another structure of this formula, one built by analogy with a form of Lu₂Ni₁₇, in space group P6_3/mmc, lies 6 meV per atom below the crystal.", "This is the lowest state found from ten collinear starts. The list's distances and energies, per Ni, are from rougher runs with fewer k-points, on the structure relaxed from parallel spins. With the two compared states relaxed and with the full k-points, the best other state lies 47 meV per Ni higher."]}}